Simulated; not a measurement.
{"formula": "La2MgPt3P4", "space_group": "P-4m2", "property": "electric field gradients and quadrupole couplings", "method": {"name": "r²SCAN", "program": "dft", "known_error": "In our tests on 74 crystals, 83 quadrupole couplings of various elements lay typically 10% from the measured ones, and within 25% four times in five, though small ones can be far off."}, "notes": ["The gradients are for atoms at rest. Vzz is the tensor's principal value of largest size. A coupling is the size of eQVzz/h, for the isotope's tabulated quadrupole moment Q (Stone, IAEA, INDC(NDS)-0833, 2021). A site's number counts its element's sites in the structure's order.", "Spin–orbit coupling is left out, which can move the gradients at and beside Pt. In our tests it moved some heavy elements' by next to nothing, and Bi's in Bi₂Se₃ by over half."], "caution": "Some of these results are doubtful; see the notes after them.", "values": {"sites": {"La": {"Vzz_1e21_V_per_m2": 2.14, "asymmetry": 0.09, "Vzz_axis": "at right angles to c", "isotope": "139La", "quadrupole_coupling_size_MHz": 10.7, "highest_NQR_line_MHz": 2.28}, "Mg": {"Vzz_1e21_V_per_m2": -0.13, "asymmetry": 0.0, "isotope": "25Mg", "quadrupole_coupling_size_MHz": 0.637, "highest_NQR_line_MHz": 0.191}, "Pt1": {"Vzz_1e21_V_per_m2": null}, "Pt2": {"Vzz_1e21_V_per_m2": null}, "P1": {"Vzz_1e21_V_per_m2": -2.73, "asymmetry": 0.0}, "P2": {"Vzz_1e21_V_per_m2": -3.74, "asymmetry": 0.0}, "P3": {"Vzz_1e21_V_per_m2": -4.56, "asymmetry": 0.18}}}, "structure": {"cell": {"a": 4.338, "c": 9.848}, "sites": [["La", "2g", 0, 0.5, 0.2629], ["Mg", "1a", 0, 0, 0], ["Pt", "1b", 0.5, 0.5, 0], ["Pt", "2g", 0, 0.5, 0.6064], ["P", "1c", 0.5, 0.5, 0.5], ["P", "1d", 0, 0, 0.5], ["P", "2g", 0, 0.5, 0.859]], "relaxed_in": "r²SCAN", "starting_structure": "a calculated one from the Alexandria database"}, "ground_state": {"method": "r²SCAN", "program": "dft", "energy_above_hull_meV_per_atom": 123, "magnetic_order": "none"}, "notes_on_the_results": {"notes": ["In 10²¹ V/m², Vzz comes out as +1.57 (asymmetry 0.00) at Pt1 and −1.26 (asymmetry 0.24) at Pt2. That isn't given as a value, since it's what is left of large parts that cancel, on which our codes have disagreed.", "Among the atoms of La, Vzz lies along 2 different directions.", "At Mg, P1, P2 and P3, a coarser mesh of k-points may change the gradient by up to a quarter, or by 0.04 × 10²¹ V/m² where it is small."]}, "run_times": {"this_property": ["r²SCAN single point with electric field gradients (10 atoms, 2,250 k-points): 17 s on 16 vCPUs (Intel Xeon).", "r²SCAN single point with electric field gradients (10 atoms, 1,024 k-points): 73 s on 4 vCPUs (Intel Xeon).", "Together these used 9.4 vCPU-minutes."]}}